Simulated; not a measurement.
{"formula": "Sc2Co2Ga3", "space_group": "C2/m", "property": "altermagnetism and spin splitting", "method": {"name": "r²SCAN", "program": "dft", "known_error": "Its classing of a given order agreed with a second analysis for all 137 antiferromagnets in our tests, so it is as sure as the calculated order and structure."}, "notes": ["In the calculated order, spins are opposed in all of the Co–Co pairs at 2.75 Å and in none at 3.93 Å. The real crystal's pattern can be another.", "The remaining notes are on the crystal's structure and ground state.", "r²SCAN puts the magnetic metals Cr, Fe and Co too low in energy beside many of their compounds, so one that has been made can seem unstable, most of all where that element is among its competing phases."], "caution": "The crystal's structure or ground state is in some doubt; see the notes after the results.", "structure": {"cell": {"a": 9.192, "b": 3.926, "c": 6.482, "beta": 113.11}, "sites": [["Sc", "4i", 0.3511, 0, 0.2191], ["Co", "4i", 0.3672, 0, 0.8033], ["Ga", "2a", 0, 0, 0], ["Ga", "4i", 0.1339, 0, 0.4499]], "relaxed_in": "r²SCAN", "starting_structure": "a calculated one from the Alexandria database"}, "values": {"is_altermagnet": false, "largest_spin_moment_within_a_sphere_μB": 0.5}, "ground_state": {"method": "r²SCAN", "program": "dft", "energy_above_hull_meV_per_atom": 54, "magnetic_order": "antiferromagnetic"}, "notes_on_the_results": {"notes": ["It isn't an altermagnet, since an inversion takes one spin's atoms to the other's, which makes the two spins' bands the same at every k-point. None of the orders that were searched is one.", "The remaining notes are on the crystal's structure and ground state.", "DFT often gives a metal weak moments that the real one lacks, so this one's may not be real."]}}